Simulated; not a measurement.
{"formula": "BaZn2Si2O7", "space_group": "Cmcm", "property": "vacancy", "of": {"defect": "O vacancy", "site": ["O", "16h", 0.1317, 0.3104, 0.5445], "charge": 0}, "method": {"name": "r²SCAN supercell, relaxed in a fixed cell", "program": "dft", "known_error": "In 25 pure metals the vacancy's energy was 0.3 eV from the measured one on average and up to 1.1 eV off, and O's in twelve oxides 0.8 eV and up to 1.9; no alloy or metallic compound was checked, and of magnetic compounds only two oxides, whose O vacancies were 0.3 and 0.9 eV too high."}, "notes": ["It is in a supercell of 72 atoms that repeats every 10.1 Å.", "In the compound the chemical potential of O is at most its element's, and wherever it is lower, the vacancy costs less by as much.", "Only the neutral defect was calculated, though in a crystal with a gap a charged one may cost less.", "An element's sites are numbered in the order in which the structure lists them.", "The remaining notes are on the crystal's structure and ground state.", "The gap in r²SCAN is typically 20 to 30% too narrow, by our tests."], "structure": {"cell": {"a": 12.96, "b": 7.838, "c": 6.625}, "sites": [["Ba", "4c", 0, 0.2335, 0.25], ["Zn", "8e", 0.2747, 0, 0], ["Si", "8g", 0.1187, 0.7962, 0.25], ["O", "4c", 0, 0.881, 0.25], ["O", "8g", 0.1929, 0.9663, 0.25], ["O", "16h", 0.1317, 0.3104, 0.5445]], "relaxed_in": "r²SCAN", "starting_structure": "a calculated one from the Materials Project"}, "values": {"formation_energy_with_its_atom_put_in_its_element_eV": 5.15, "the_same_with_no_atom_moved_eV": 5.84, "element_as": "O₂ molecules", "change_of_net_moment_muB": 0.0}, "ground_state": {"method": "r²SCAN", "program": "dft", "energy_above_hull_meV_per_atom": 0, "magnetic_order": "none"}, "notes_on_the_results": {"notes": ["Of the sites that DFT relaxed, the cheapest is O3.", "Relaxing moves the nearest atom, Si, by 0.19 Å inwards. The distances that shorten by 0.4 Å or more, to under 3.6 Å, are 1 Si–Zn from 3.17 to 2.49 Å and 1 O–Zn from 4.03 to 3.51 Å.", "The crystal's gap in r²SCAN is 4.02 eV, and the vacancy leaves 2.0 electrons in it, about 0.7 eV above the valence band.", "A learned potential (PET-OMat) gave DFT its first guesses, and found no other low minimum by pushing the atoms around this vacancy. From the undistorted crystal, DFT reached the same energy. Also relaxed: O2, 0.23 eV higher (its largest move is Zn's 0.30 Å, its shortest new contact is Si–Zn at 2.66 Å and its highest filled level lies about 0.6 eV above the valence band); O1, 0.88 eV higher (its largest move is O's 0.33 Å, its shortest new contact is Si–Si at 2.53 Å and its highest filled level lies about 0.5 eV above the valence band).", "The remaining notes are on the crystal's structure and ground state.", "The crystal's relaxation began in space group Cmc2_1 with 24 atoms in the primitive cell, and ended within 0.03 Å of the higher symmetry of space group Cmcm."]}, "run_times": {"this_property": ["The learned potential PET-OMat, relaxations of a supercell with a vacancy (71 atoms, 3 defect positions): 2.1 min on 16 vCPUs (AMD EPYC).", "r²SCAN relaxation in a fixed cell, 7 runs (9 k-points): from 28 s (71 atoms, 6 steps) to 44 s (71 atoms, 7 steps) on 16 vCPUs, summing to 4.0 min.", "r²SCAN single point, 16 runs (71 atoms): from 18 s (9 k-points) to 45 s (9 k-points, spin-polarised) on 16 vCPUs, summing to 8.7 min.", "r²SCAN single point, 2 runs (24 atoms): 13 s (3×3×3 k-mesh) and 24 s (54 k-points) on 4 vCPUs (AMD EPYC).", "Together these used 4.0 vCPU-hours.", "Its runs, timed or not, include those on the perfect crystal, but not any shared ones behind its element's energy."]}}